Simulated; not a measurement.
{"formula": "LiPuBr3", "space_group": "P2_1/m", "property": "effective masses", "method": {"name": "r²SCAN+rVV10 without spin–orbit coupling or phonons, as the bare bands' conductivity masses, averaged over each edge's carriers at 300 K", "program": "The DFT code and BoltzTraP2 26.3.1"}, "notes": ["A carrier's mass is the harmonic mean over directions.", "The distance to the next band is the least at one k-point, among the states within 0.1 eV of the edge.", "A density-of-states mass is that of one band with both spins which would hold as many carriers.", "The moments are held in their order, which a real crystal may have lost at 300 K. Another order, even of nearly the same energy, can halve or double a heavy mass.", "Values are capped at 50 mₑ. A heavier mass is only rough, and the interpolation's noise can make it far too light.", "In reality an actinide's 5f bands are much changed by spin–orbit coupling and by correlation, which are left out, so the figures for any edge that is made of them are only a rough guide.", "Coordinates of k are in the reciprocal axes of the conventional cell.", "The remaining notes are on the crystal's structure and ground state.", "A partly filled 5f shell has several states in r²SCAN, and a calculation can end in one that is up to 0.1 eV per atom above the lowest, with another gap and another ranking of the magnetic orders. In our tests, r²SCAN put plutonium's dihalides, Pu₂Cl₅ and Pu₂Br₅ 50 to 150 meV per atom below mixtures of the metal and the trihalide. That is doubtful, since a study of the phase diagram of Pu and PuCl₃ found no lower chloride (Los Alamos report LADC-5728).", "r²SCAN puts the filled 5f levels of plutonium too high and the empty ones too low, so the real gap may be much wider than r²SCAN's, as it was by 1.5 to 2 eV in our tests of three dioxides.", "The ground state's two gaps alone don't show whether spin–orbit coupling has inverted the bands.", "r²SCAN+rVV10 can choose the wrong magnetic order, or give one to a crystal that really has none."], "caution": "Some of these results are doubtful; see the notes after them.", "structure": {"cell": {"a": 7.423, "b": 4.018, "c": 9.787, "beta": 93.83}, "sites": [["Li", "2e", 0.1141, 0.25, 0.3972], ["Pu", "2e", 0.4225, 0.25, 0.8505], ["Br", "2e", 0.079, 0.25, 0.6599], ["Br", "2e", 0.4322, 0.25, 0.3374], ["Br", "2e", 0.7823, 0.25, -0.0021]], "relaxed_in": "r²SCAN+rVV10", "starting_structure": "a calculated one from the Alexandria database"}, "values": {"electron_mass_mₑ": 16, "electron_masses_by_direction_mₑ": {"along b": 6.7, "at 8° from [101]": 33, "at 24° from [10−1]": "over 50"}, "electron_density_of_states_mass_mₑ": 11, "effective_density_of_conduction_states_at_300_K_per_cm3": 9.6e+20, "conduction_bottom_at": "near k = (0.5, 0.45, −0.46)", "distance_to_the_next_conduction_band_of_its_spin_eV": 0.0, "distance_to_the_conduction_bottom_of_the_other_spin_eV": 0.96, "hole_mass_mₑ": 3.3, "hole_masses_by_direction_mₑ": {"along b": 1.5, "at 3° from c": 5.6, "at 3° from the normal to the bc plane": 23}, "hole_density_of_states_mass_mₑ": 2.6, "effective_density_of_valence_states_at_300_K_per_cm3": 1e+20, "valence_top_at": "zone-boundary point k = (0.5, 0, −0.5)", "distance_to_the_next_valence_band_of_its_spin_eV": 0.02, "distance_to_the_valence_top_of_the_other_spin_eV": "over 3"}, "ground_state": {"method": "r²SCAN+rVV10", "program": "dft", "energy_above_hull_meV_per_atom": 50, "magnetic_order": "ferromagnetic", "kind_of_order_is_decided_in_this_method": false}, "notes_on_the_results": {"notes": ["Electrons, whose edge lies at a point near k = (0.5, 0.45, −0.46): 6.69 mₑ along b, 33.4 at 8° from [101] and 120 at 24° from [10−1], with a harmonic mean of 16.0. Their density-of-states mass, that of one band with both spins which would hold as many carriers as all their valleys do, is 11.4 mₑ. At the edge's own wavevector, the next band of its spin lies 0.01 eV higher. Among the states within 0.1 eV of the edge, that vertical distance falls to zero. The other spin's edge lies about 0.96 eV higher.", "Holes, whose edge lies at the zone-boundary point k = (0.5, 0, −0.5): 1.47 mₑ along b, 5.59 at 3° from c and 23.2 at 3° from the normal to the bc plane, with a harmonic mean of 3.32. Their density-of-states mass, that of one band with both spins which would hold as many carriers as all their valleys do, is 2.56 mₑ. At the edge's own wavevector, the next band of its spin lies 0.15 eV lower. Among the states within 0.1 eV of the edge, that vertical distance falls to about 0.02 eV. The other spin's edge lies about 3.64 eV lower.", "HSE06 puts the conduction bottom near k = (0.33, 0.2, 0.17), so the electrons' masses may differ from these.", "HSE06 puts the valence top near k = (0.33, 0.2, 0.17), so the holes' masses may differ from these.", "The gap of these bands, 0.18 eV, is well under HSE06's, 1.16, so their edges may be other states than the real ones, or have other shapes.", "The remaining notes are on the crystal's structure and ground state.", "The ground state's moments on plutonium are the spins alone, without the orbital moments that spin–orbit coupling brings. The real moments on plutonium, and their order, may be quite different, or they may vanish.", "The magnetic order is undecided, since the lowest states are too close to rank with confidence."], "on_the_method": {"known_error": "We have no test on magnets or on bands as narrow as its electrons' and holes', whose masses depend strongly on the functional, and whose real carriers often hop as small polarons."}}, "run_times": {"this_property": ["r²SCAN+rVV10 single point with band energies, 6 runs (10 atoms, 140 k-points, spin-polarised): from 41 s (bands at 52 k-points) to 1.7 min (bands at 256 k-points) on 16 vCPUs, summing to 7.1 min.", "BoltzTraP2, band interpolation and Boltzmann transport (10 atoms, 7 bands, 531 irreducible k-points): 5 s on 4 vCPUs (AMD EPYC).", "Together these used 1.9 vCPU-hours."]}}